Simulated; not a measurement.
{"formula": "LiCdP", "space_group": "F-43m", "property": "relaxed structure and ground state", "method": {"name": "PBE+D3", "program": "dft", "in_general": "The crystal is relaxed with density functional theory in a plane-wave PAW code, using PBE+D3, with spin. That is PBE, a GGA functional, with the D3(BJ) correction for dispersion forces. DFT starts from a learned potential's guess (PET-MAD or PET-OMat) where that lies near the starting structure, and from the starting structure too where the guess goes far. A few collinear magnetic orders are tried wherever a moment survives, and the relaxation keeps the starting symmetry unless such an order lowers it. All this is at 0 K, for perfectly ordered crystals, without zero-point energy, spin–orbit coupling or a Hubbard U."}, "values": {"volume_Å3_per_atom": 18.15, "density_g_per_cm3": 4.58, "formation_energy_eV_per_atom": -0.493, "band_gap_eV": 0.8, "least_direct_gap_eV": 0.8, "magnetic_order": "none"}, "structure": {"cell": {"a": 6.017}, "sites": [["Li", "4a", 0, 0, 0], ["Cd", "4b", 0.5, 0.5, 0.5], ["P", "4c", 0.25, 0.25, 0.25]], "relaxed_in": "PBE+D3", "starting_structure": "a calculated one from the Open Quantum Materials Database", "before_relaxation": {"space_group": "F-43m", "cell": {"a": 6.094}, "sites": [["Li", "4a", 0, 0, 0], ["Cd", "4b", 0.5, 0.5, 0.5], ["P", "4c", 0.25, 0.25, 0.25]]}}, "notes_on_the_results": {"notes": ["Relaxed LiCdP: space group F-43m, 3 atoms in the primitive cell, 18.15 Å³ per atom, 4.58 g/cm³", "Neighbours: Li has 4 P at 2.61 Å and 6 Cd at 3.01 Å [LiP₄ tetrahedron]. Cd has 4 P at 2.61 Å and 6 Li at 3.01 Å [CdP₄ tetrahedron]. P has 4 Cd at 2.61 Å and 4 Li at 2.61 Å [PCd₄Li₄ cube].", "Formation energy: −0.493 eV per atom, from bcc Li (space group Im-3m), hcp Cd (space group P6_3/mmc) and black P (space group Cmce; measured enthalpies usually start from red P or else from white P, which lies higher).", "Magnetism: no moments survive from a start with parallel spins.", "Band gap (PBE+D3): 0.80 eV, direct, at Γ."]}, "run_times": {"this_calculation": ["The learned potential PET-MAD, first guess at the structure, which DFT may not use (3 atoms): 7 s on 4 vCPUs (AMD EPYC).", "PBE+D3 single point, 3 runs (3 atoms): from 3 s (6×6×6 k-mesh, spin-polarised) to 3 s (9×9×9 k-mesh) on 4 vCPUs (AMD EPYC), summing to 9 s.", "PBE+D3 relaxation (3 atoms, 7×7×7 k-mesh, 4 steps): 4 s on 4 vCPUs (AMD EPYC).", "PBE+D3 single point with band energies, 2 runs (3 atoms, 432 k-points): 4 s (bands at 83 k-points) and 4 s (bands at 8 k-points) on 4 vCPUs (AMD EPYC).", "s-dftd3, D3 dispersion energies at several volumes (3 atoms): 1 s on 4 vCPUs (AMD EPYC).", "Together these used 1.9 vCPU-minutes."]}}